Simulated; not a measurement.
{"subject": "BP with Te on 6.25% of the P sites (2.7×10²¹ cm⁻³)", "series": ["Dopants on 6.25% of the P sites of BP (2.7×10²¹ cm⁻³)", "Te on P in BP"], "host": {"name": "BP", "space_group": "F-43m", "conventional_vectors_ang": {"a": [4.536, 0.0, 0.0], "b": [0.0, 4.536, 0.0], "c": [0.0, 0.0, 4.536]}, "about": "Its lattice was relaxed beforehand in our DFT code, with r²SCAN.", "conduction_edge_at": "0.82 of the way from Γ to X", "valence_edge_at": "Γ"}, "cell": {"about": "One neutral dopant in a periodic cell with the undoped lattice, so the dopants form an ordered array, all of them substitutional, with no pairs, clusters or compensating defects. It doesn't show whether so much can be dissolved, or how much of it would be active in a real sample. In particular, one neutral dopant can't form a negative DX centre by taking another's electron.", "formula": "B16P15Te", "nearest_dopants_apart_ang": 7.9, "vectors_ang": [[-4.536, 4.536, 4.536], [4.536, -4.536, 4.536], [4.536, 4.536, -4.536]]}, "structure": {"method": "r²SCAN in VASP 6.6.1 (our patched build), on a k-mesh of 4×4×4, shifted off Γ, with our own optimiser. PBEsol first relaxed 6 starts with no symmetry in a cell of 64 atoms: the dopant on its site, with its neighbours moved out or in, with a bond broken in either of two ways, and shaken. r²SCAN then relaxed the lowest few there, each with the symmetry that it nearly had, and the best once more with no symmetry and a bond stretched. The lowest, and up to three others that might be lower at this concentration, were then relaxed in this cell. A form with less symmetry is taken only if it's lower by about 0.03 eV. In r²SCAN, a dopant whose valence differs from the replaced atom's began with a moment, and unless one is given lost it, or was lower without it. A hybrid's own relaxation, which wasn't run, might trap a carrier that this leaves free.", "site": "P site, beside 4 B", "point_group": "-43m", "keeps_the_site's_symmetry": true, "dopant's_move_ang": 0.0, "bonds_ang": ["B 2.178", "B 2.178", "B 2.178", "B 2.178"], "the_replaced_atom's_bonds_ang": ["B 1.964", "B 1.964", "B 1.964", "B 1.964"], "atoms_near_the_dopant_ang": ["Te 0.000 0.000 0.000", "B -1.258 -1.257 -1.258", "B 1.257 1.258 -1.257", "B 1.257 -1.257 1.258", "B -1.258 1.258 1.258", "P 0.004 -2.299 2.299", "P 0.004 2.299 -2.299", "P -2.299 0.004 2.299", "P 2.298 2.299 -0.004", "P 2.298 -0.004 2.299", "P -2.299 2.299 0.004", "P -0.004 2.299 2.299", "P -0.004 -2.299 -2.299", "P 2.299 0.004 -2.299", "P 2.299 -2.299 0.004", "P -2.299 -0.004 -2.299", "P -2.299 -2.299 -0.004", "B 1.117 -1.117 -3.402", "B 1.117 -3.402 -1.117", "B -1.117 -3.402 1.117", "B 3.402 -1.117 -1.117", "B -1.117 1.117 -3.402", "B 1.117 3.402 1.117", "B 1.117 1.117 3.402", "B -3.402 -1.117 1.117", "B -3.402 1.117 -1.117", "B -1.117 3.402 -1.117", "B -1.117 -1.117 3.402", "B 3.402 1.117 1.117"]}, "lattice_strain": {"method": "r²SCAN in VASP 6.6.1 (our patched build): the doped cell's stress, less the undoped cell's and corrected for the plane waves' cutoff and the forces left on its atoms, over the host's stiffness. This is the strain that would free the cell, to first order, averaged over the dopant's orientations. It includes the free carriers' own effect. The bands below are at the undoped lattice, and the gap's further change is the undoped host's under this strain, in r²SCAN.", "known_error": "Against measured lattices, for 17 dopants in Si, Ge, diamond, GaAs, GaSb and two oxides, the median error in the strain over the dopants' density was 0.25 Å³, or 9%, with every sign right, which passed our check. In those oxides, Nb's in SrTiO₃ was 1% too large, and Sn's in In₂O₃ 37% too small. It has no layered host.", "mean_linear_strain_percent": 0.974, "linear_strain_over_the_dopants'_density_ang3": 3.64, "gap's_further_change_eV": 0.04}, "bands": {"method": "Each method is a self-consistent run in VASP 6.6.1 (our patched build) on the structure above, with a Gaussian smearing of 0.08 eV and no spin–orbit coupling. Our own script unfolds its orbitals by projecting them on the host's Bloch states. A doped cell's band edge is where most of the weight of the host's edge state has gone, so the dopant's own states may lie in the gap beyond it. Where the dopant splits degenerate states, an edge or valley is the mean of those that fold onto one k-point of the cell. Changes are from the same cell with no dopant, and an edge's own shift is against the mean potential at the cores of the host's atoms beyond the dopant's neighbours. A share on an atom is that of the weight within all the atoms' spheres. Carriers count as free where over half of their orbital (or 35%, if that gives a whole number of them) lies on the host's few states nearest the edge, or nearly all on its nearest dozen, and the edge itself holds some. Two filled orbitals that share one such state evenly count as one. The plane waves reach 330 eV, with the PAW files B_GW, P_GW and Te_GW. The undoped host's Fermi surface for that many carriers comes from fine k-meshes of its primitive cell, in the same method, at 0 K, and gives the rigid bands' values. The unfolded band's shift and slope at 4 pairs of k-points then give the values with the dopant, and those with the same carriers in a uniform background in its place. Those points lie away from the array's Bragg planes, on HSE06's surface for the nearest of 0.5, 1, 2 or 3 carriers in the cell. An ordered array also slows an orbital just by mixing in the host's states that it folds nearby, as a random alloy wouldn't. So the slope is divided by that which the same mixture of up to 14 of the nearest would have in the rigid bands. The Fermi level and the edges keep the array's repulsion between those states, except among nearly level ones, whose mean is taken. The optical mass is ne²/ε₀ωp², with ωp unscreened, so a measured plasma edge lies lower by about √ε∞. It has no enhancement by phonons. None of these functionals has the carriers' dynamical screening, which narrows a real doped crystal's gap, and only the hybrid has part of their exchange.", "known_error": "The masses missed our check against measured plasma energies: for 10 pairs of host and dopant, HSE06's median error was 32%, and the meta-GGAs' 19 to 34%. In HSE06, Mo in In₂O₃ got no mass, and counts as a miss. P in Ge was within 1%, Sn in In₂O₃ about 10% too light, C in GaAs 45% too heavy, and Nb in SrTiO₃ 65% too light. Two labs' masses for Al in ZnO themselves differ by a factor of 1.8. The rise of the absorption edge, or of the Fermi level over the valence edge, missed our check: for 10 donors in oxides and GaN, HSE06's was always above the measured one, by a median of 0.24 eV, or 82%, and the meta-GGAs' by 0.23 to 0.29 eV. It had the right order in 39 of the 41 pairs of one lab's samples that differ by over 0.05 eV. The gap's narrowing by carriers missed our check: for Si in β-Ga₂O₃ and Zn in GaAs, HSE06 gave only about 12% of that inferred from measurements, and the meta-GGAs about 5%. In our tests on F in ZnO and Al in Si, a cutoff of 620 eV with finer grids moved the meta-GGAs' change of gap, Fermi level and mass by at most 1%. For Al in 54 atoms of Si, a finer k-mesh moved HSE06's by 3%, 1% and under 1%. The array's shape matters. For 147 dopants in two shapes of cell, scaled to one concentration, r²SCAN's change of gap differed by a median of 0.012 eV (28% of it), and for one in ten by over 0.04 eV, or more than its own size. Between two shapes of cell, for 120 donors and acceptors in r²SCAN, the dopant's effect on the Fermi level differed by a median of 0.006 eV (2% of its depth), and for one in ten by over 0.04 eV (9%). Its effect on the mass differed by under 4% of the mass for nine in ten.", "HSE06, a screened hybrid": {"k_mesh": "3×3×3, through Γ", "spin": "It was run without spin.", "outcome": "Each dopant gives 1 free electron to the host's conduction band, or 2.7×10²¹ cm⁻³.", "undoped_gap_eV": 1.962, "gap_change_eV": -0.149, "conduction_edge": {"shift_eV": -0.23, "weight_kept_percent": 99, "on_the_dopant_percent": 8.7}, "valence_edge": {"shift_eV": -0.082, "weight_kept_percent": 98, "on_the_dopant_percent": 5.1}, "free_electrons": {"with_the_dopant": {"fermi_level_above_the_conduction_edge_eV": 0.489, "fermi_level_above_the_valence_edge_eV": 2.302, "optical_mass_in_electron_masses": 0.426, "unscreened_plasma_energy_eV": 2.95}, "undoped_in_a_uniform_background": {"gap_change_eV": -0.07, "fermi_level_above_the_conduction_edge_eV": 0.486, "optical_mass_in_electron_masses": 0.424, "unscreened_plasma_energy_eV": 2.95}, "undoped_with_rigid_bands": {"fermi_level_above_the_conduction_edge_eV": 0.476, "optical_mass_in_electron_masses": 0.432, "unscreened_plasma_energy_eV": 2.92, "states_at_the_fermi_level_per_eV_cm3": 9.5e+21}}, "band_at_the_fermi_surface": {"slope_over_the_undoped_band's": 1.02, "at_each_pair_of_k_points": [1.0, 1.02, 1.02, 1.02], "with_only_the_seven_nearest_put_down_to_the_array": 1.01, "with_the_array's_own_slowing": 1.01, "weight_kept_percent": 97, "on_the_dopant_percent": 8.8, "mostly_in_its_shell": "d", "on_the_replaced_atom_when_undoped_percent": 3.9}}, "r²SCAN, a meta-GGA": {"k_mesh": "6×6×6, shifted off Γ", "spin": "It was run without spin.", "outcome": "Each dopant gives 1 free electron to the host's conduction band, or 2.7×10²¹ cm⁻³.", "undoped_gap_eV": 1.411, "gap_change_eV": -0.085, "conduction_edge": {"shift_eV": -0.175, "weight_kept_percent": 99, "on_the_dopant_percent": 8.5}, "valence_edge": {"shift_eV": -0.09, "weight_kept_percent": 98, "on_the_dopant_percent": 4.9}, "free_electrons": {"with_the_dopant": {"fermi_level_above_the_conduction_edge_eV": 0.471, "fermi_level_above_the_valence_edge_eV": 1.798, "optical_mass_in_electron_masses": 0.443, "unscreened_plasma_energy_eV": 2.89}, "undoped_in_a_uniform_background": {"gap_change_eV": -0.02, "fermi_level_above_the_conduction_edge_eV": 0.469, "optical_mass_in_electron_masses": 0.441, "unscreened_plasma_energy_eV": 2.89}, "undoped_with_rigid_bands": {"fermi_level_above_the_conduction_edge_eV": 0.468, "optical_mass_in_electron_masses": 0.442, "unscreened_plasma_energy_eV": 2.89, "states_at_the_fermi_level_per_eV_cm3": 9.4e+21}, "rigid_bands'_change_with_spin_orbit_coupling": {"fermi_level's_depth_eV": 0.0, "optical_mass_percent": 0}}, "band_at_the_fermi_surface": {"slope_over_the_undoped_band's": 1.0, "at_each_pair_of_k_points": [0.98, 1.0, 1.0, 1.0], "with_only_the_seven_nearest_put_down_to_the_array": 1.0, "with_the_array's_own_slowing": 0.99, "weight_kept_percent": 97, "on_the_dopant_percent": 8.5, "mostly_in_its_shell": "d", "on_the_replaced_atom_when_undoped_percent": 3.9}}, "TASK, a meta-GGA made for band gaps": {"k_mesh": "6×6×6, shifted off Γ", "spin": "It was run without spin.", "outcome": "Each dopant gives 1 free electron to the host's conduction band, or 2.7×10²¹ cm⁻³.", "undoped_gap_eV": 1.479, "gap_change_eV": -0.098, "conduction_edge": {"shift_eV": -0.186, "weight_kept_percent": 99, "on_the_dopant_percent": 7.9}, "valence_edge": {"shift_eV": -0.088, "weight_kept_percent": 98, "on_the_dopant_percent": 5.0}, "free_electrons": {"with_the_dopant": {"fermi_level_above_the_conduction_edge_eV": 0.502, "fermi_level_above_the_valence_edge_eV": 1.883, "optical_mass_in_electron_masses": 0.416, "unscreened_plasma_energy_eV": 2.98}, "undoped_in_a_uniform_background": {"gap_change_eV": -0.038, "fermi_level_above_the_conduction_edge_eV": 0.5, "optical_mass_in_electron_masses": 0.415, "unscreened_plasma_energy_eV": 2.98}, "undoped_with_rigid_bands": {"fermi_level_above_the_conduction_edge_eV": 0.496, "optical_mass_in_electron_masses": 0.417, "unscreened_plasma_energy_eV": 2.98, "states_at_the_fermi_level_per_eV_cm3": 8.7e+21}}, "band_at_the_fermi_surface": {"slope_over_the_undoped_band's": 1.0, "at_each_pair_of_k_points": [0.98, 1.0, 1.0, 1.01], "with_only_the_seven_nearest_put_down_to_the_array": 1.0, "with_the_array's_own_slowing": 1.0, "weight_kept_percent": 98, "on_the_dopant_percent": 7.9, "mostly_in_its_shell": "d", "on_the_replaced_atom_when_undoped_percent": 3.9}}, "LAK, a meta-GGA made for gaps and bonding": {"k_mesh": "6×6×6, shifted off Γ", "spin": "It was run without spin.", "outcome": "Each dopant gives 1 free electron to the host's conduction band, or 2.7×10²¹ cm⁻³.", "undoped_gap_eV": 1.767, "gap_change_eV": -0.11, "conduction_edge": {"shift_eV": -0.189, "weight_kept_percent": 99, "on_the_dopant_percent": 8.8}, "valence_edge": {"shift_eV": -0.079, "weight_kept_percent": 98, "on_the_dopant_percent": 5.0}, "free_electrons": {"with_the_dopant": {"fermi_level_above_the_conduction_edge_eV": 0.466, "fermi_level_above_the_valence_edge_eV": 2.123, "optical_mass_in_electron_masses": 0.451, "unscreened_plasma_energy_eV": 2.86}, "undoped_in_a_uniform_background": {"gap_change_eV": -0.022, "fermi_level_above_the_conduction_edge_eV": 0.462, "optical_mass_in_electron_masses": 0.45, "unscreened_plasma_energy_eV": 2.86}, "undoped_with_rigid_bands": {"fermi_level_above_the_conduction_edge_eV": 0.46, "optical_mass_in_electron_masses": 0.451, "unscreened_plasma_energy_eV": 2.86, "states_at_the_fermi_level_per_eV_cm3": 9.4e+21}}, "band_at_the_fermi_surface": {"slope_over_the_undoped_band's": 1.0, "at_each_pair_of_k_points": [0.98, 1.0, 1.0, 1.01], "with_only_the_seven_nearest_put_down_to_the_array": 1.0, "with_the_array's_own_slowing": 0.99, "weight_kept_percent": 98, "on_the_dopant_percent": 8.7, "mostly_in_its_shell": "d", "on_the_replaced_atom_when_undoped_percent": 4.0}}, "agreement": "The methods agree on the number of free carriers. At the undoped lattice the gap narrows in HSE06, r²SCAN, TASK and LAK. Against the rigid bands', the optical mass changes by no more than 8% in HSE06, r²SCAN, TASK and LAK."}, "run_times": ["PBEsol relaxation of a doped cell in VASP, 6 runs (64 atoms): 102 to 225 s each on 8 vCPUs (AMD EPYC, Intel Xeon).", "r²SCAN relaxation of a doped cell in VASP (64 atoms): 183 s on 16 vCPUs (Intel Xeon).", "r²SCAN relaxation of a doped cell in VASP (64 atoms): 454 s on 32 vCPUs (Intel Xeon).", "r²SCAN relaxation of a doped cell in VASP (32 atoms): 172 s on 8 vCPUs (AMD EPYC).", "r²SCAN bands of the doped cell in VASP (32 atoms): 131 s on 8 vCPUs (AMD EPYC).", "r²SCAN stress of the doped cell in VASP (32 atoms): 237 s on 8 vCPUs (AMD EPYC).", "r²SCAN stress of the undoped cell in VASP (32 atoms): 216 s on 8 vCPUs (AMD EPYC).", "r²SCAN bands of the undoped cell in VASP (32 atoms): 206 s on 8 vCPUs (Intel Xeon).", "r²SCAN bands of the undoped cell with carriers in a uniform background in VASP (32 atoms): 232 s on 8 vCPUs (Intel Xeon).", "TASK bands of the doped cell in VASP (32 atoms): 258 s on 8 vCPUs (AMD EPYC).", "TASK bands of the undoped cell in VASP (32 atoms): 179 s on 8 vCPUs (AMD EPYC).", "TASK bands of the undoped cell with carriers in a uniform background in VASP (32 atoms): 239 s on 8 vCPUs (AMD EPYC).", "LAK bands of the doped cell in VASP (32 atoms): 247 s on 8 vCPUs (AMD EPYC).", "LAK bands of the undoped cell in VASP (32 atoms): 235 s on 8 vCPUs (Intel Xeon).", "LAK bands of the undoped cell with carriers in a uniform background in VASP (32 atoms): 226 s on 8 vCPUs (AMD EPYC).", "HSE06 bands of the doped cell in VASP (32 atoms): 503 s on 32 vCPUs (Intel Xeon).", "HSE06 bands of the undoped cell in VASP (32 atoms): 637 s on 32 vCPUs (AMD EPYC).", "HSE06 bands of the undoped cell with carriers in a uniform background in VASP (32 atoms): 627 s on 32 vCPUs (AMD EPYC)."]}